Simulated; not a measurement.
{"formula": "Dy4Rh7Ge6", "space_group": "Im-3m", "property": "electric field gradients and quadrupole couplings", "method": {"name": "r²SCAN", "program": "our DFT code", "known_error": "In our tests on 74 crystals, 83 quadrupole couplings of various elements lay typically 10% from the measured ones, and within 25% four times in five, though small ones can be far off."}, "notes": ["The gradients are for atoms at rest. Vzz is the tensor's principal value of largest size. A coupling is the size of eQVzz/h, for the isotope's tabulated quadrupole moment Q (Stone, IAEA, INDC(NDS)-0833, 2021). A site's number counts its element's sites in the structure's order.", "In our tests on five metals of lanthanides with 4f in the core, each relaxed in both codes, our DFT code's and VASP's gradients at atoms other than the lanthanide and Pt differed by up to a quarter, and small ones and their asymmetries by more.", "Any hyperfine field from the 4f moments of Dy is left out.", "The remaining notes are on the crystal's structure and ground state.", "Dy is calculated as trivalent, with its 4f electrons held in the core, so their moment and levels are left out. Its PAW file is pslibrary's, regenerated with an added f projector that was set by agreement with VASP."], "caution": "Some of these results are doubtful; see the notes after them.", "structure": {"cell": {"a": 8.34}, "sites": [["Dy", "8c", 0.25, 0.25, 0.25], ["Rh", "2a", 0, 0, 0], ["Rh", "12d", 0.25, 0, 0.5], ["Ge", "12e", 0.3226, 0, 0]], "relaxed_in": "r²SCAN", "starting_structure": "a calculated one from the Materials Project"}, "values": {"sites": {"Dy": {"Vzz_1e21_V_per_m2": null}, "Rh1": {"Vzz_1e21_V_per_m2": 0.0}, "Rh2": {"Vzz_1e21_V_per_m2": 0.25, "asymmetry": 0.0}, "Ge": {"Vzz_1e21_V_per_m2": 3.78, "asymmetry": 0.0, "Vzz_axis": "along ⟨100⟩ (towards a neighbouring Rh)", "isotope": "73Ge", "quadrupole_coupling_size_MHz": 17.9, "highest_NQR_line_MHz": 2.98}}}, "ground_state": {"method": "r²SCAN", "program": "our DFT code", "energy_above_hull_meV_per_atom": 0, "magnetic_order_without_4f_moments": "none"}, "notes_on_the_results": {"notes": ["In 10²¹ V/m², Vzz comes out as +24.7 (asymmetry 0.00) at Dy. That isn't given as a value, since the 4f electrons are frozen as a round shell, which leaves out their own gradient.", "Among the atoms of Ge, Vzz lies along 3 different directions.", "By Löwdin's projections, Ge's p orbital along the axis of Vzz holds 0.94 electrons, and the two across it 1.01 each on average. These counts move charge from anions to cations, so they compare only between sites with like neighbours, and to about 0.03 electron. In our tests an imbalance of under 0.2 electron followed the gradient poorly.", "At Rh2, a coarser mesh of k-points may change the gradient by up to a quarter, or by 0.04 × 10²¹ V/m² where it is small."]}, "run_times": {"this_property": ["Our DFT code, r²SCAN single point with electric field gradients (17 atoms, 9×9×9 k-mesh): 12 s on 16 vCPUs (AMD EPYC).", "Our DFT code, r²SCAN single point with electric field gradients (17 atoms, 7×7×7 k-mesh): 21 s on 4 vCPUs (AMD EPYC).", "Our DFT code, r²SCAN single point (17 atoms, 7×7×7 k-mesh): 30 s on 4 vCPUs (AMD EPYC).", "Together these used 6.6 vCPU-minutes."]}}